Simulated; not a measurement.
{"formula": "KNa3MoO5", "space_group": "C2/m", "property": "electric field gradients and quadrupole couplings", "method": {"name": "r²SCAN", "program": "dft", "known_error": "In our tests on 74 crystals, 83 quadrupole couplings of various elements lay typically 10% from the measured ones, and within 25% four times in five, though small ones can be far off."}, "notes": ["The gradients are for atoms at rest. Vzz is the tensor's principal value of largest size. A coupling is the size of eQVzz/h, for the isotope's tabulated quadrupole moment Q (Stone, IAEA, INDC(NDS)-0833, 2021). A site's number counts its element's sites in the structure's order.", "The remaining notes are on the crystal's structure and ground state.", "In a wide-gap oxide of Ti, V, Nb, Ta, Mo or W, the gap in r²SCAN is typically 0 to 15% below the measured edge of absorption, by our tests."], "caution": "Some of these results are doubtful; see the notes after them.", "values": {"sites": {"K": {"Vzz_1e21_V_per_m2": 1.17, "asymmetry": 1.0, "isotope": "39K", "quadrupole_coupling_size_MHz": 1.71, "highest_NQR_line_MHz": 0.985}, "Na1": {"Vzz_1e21_V_per_m2": -0.45, "asymmetry": 0.53, "Vzz_axis": "along b", "isotope": "23Na", "quadrupole_coupling_size_MHz": 1.13, "highest_NQR_line_MHz": 0.589}, "Na2": {"Vzz_1e21_V_per_m2": -0.88, "asymmetry": 0.41, "Vzz_axis": "at 59° to its shortest bond (to O)", "isotope": "23Na", "quadrupole_coupling_size_MHz": 2.22, "highest_NQR_line_MHz": 1.14}, "Mo": {"Vzz_1e21_V_per_m2": -14.8, "asymmetry": 0.08, "isotope": "95Mo", "quadrupole_coupling_size_MHz": 7.85, "highest_NQR_line_MHz": 2.35}, "O1": {"Vzz_1e21_V_per_m2": -0.57, "asymmetry": 0.94, "isotope": "17O", "quadrupole_coupling_size_MHz": 0.353, "highest_NQR_line_MHz": 0.094}, "O2": {"Vzz_1e21_V_per_m2": -3.83, "asymmetry": 0.84, "isotope": "17O", "quadrupole_coupling_size_MHz": 2.37, "highest_NQR_line_MHz": 0.644}, "O3": {"Vzz_1e21_V_per_m2": 0.64, "asymmetry": 0.9, "isotope": "17O", "quadrupole_coupling_size_MHz": 0.395, "highest_NQR_line_MHz": 0.106}, "O4": {"Vzz_1e21_V_per_m2": -5.0, "asymmetry": 0.88, "isotope": "17O", "quadrupole_coupling_size_MHz": 3.1, "highest_NQR_line_MHz": 0.836}}}, "structure": {"cell": {"a": 8.934, "b": 7.439, "c": 9.015, "beta": 104.07}, "sites": [["K", "4g", 0, 0.2493, 0], ["Na", "4i", 0.3099, 0, 0.2275], ["Na", "8j", 0.097, 0.2455, 0.3875], ["Mo", "4i", 0.1913, 0, 0.7595], ["O", "4i", 0.0222, 0, 0.242], ["O", "4i", 0.2451, 0, 0.9659], ["O", "4i", 0.4023, 0, 0.7507], ["O", "8j", 0.1644, 0.2178, 0.6562]], "relaxed_in": "r²SCAN", "starting_structure": "a calculated one from the Open Quantum Materials Database"}, "ground_state": {"method": "r²SCAN", "program": "dft", "energy_above_hull_meV_per_atom": 0, "magnetic_order": "none"}, "notes_on_the_results": {"notes": ["Where the asymmetry is near 1, Vzz's sign and axis say little."]}, "run_times": {"this_property": ["r²SCAN single point with electric field gradients (20 atoms, 147 k-points): 12 s on 16 vCPUs (Intel Xeon)."]}}